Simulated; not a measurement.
{"formula": "Co2N", "space_group": "Pnnm", "property": "orbital make-up of the electronic states", "method": {"name": "r²SCAN, with Löwdin's projections of the states", "program": "our DFT code", "known_error": "In our tests on 61 crystals, our DFT code and VASP agreed within 0.05 eV on a centre and 1 point on a share nine times in ten, but another choice of orbitals often changes a share by 10 to 60% of itself, and typically moves a centre by 0.1 eV, or by 0.3 for an early metal's d and 0.7 for a metal's p."}, "notes": ["Our DFT code projects the states on free atoms' orbitals, made orthogonal by Löwdin's method, and our own script averages over energy, so counts and shares are approximate.", "A shell's centre is the mean energy of the middle 80% of its filled states, over all its element's atoms, and its marks are the means around their 10% and 90% points. Its count includes its share of the bonds, so a formally empty shell has one too.", "What a shell has below the lowest energy that is counted, as in the 2s bands of N, O and F, is left out, so its count can be short.", "Energies are from the Fermi level, and states are counted down to −12 eV. A shell may have gaps between its marks, so its centre is a mean and needn't be a level. Weight in a distant band can pull a mark far out, and the centre too.", "Densities of states are of both spins, and are converged to about 5%, except beside narrow peaks and in dips. Those at the Fermi level are averaged over about 0.1 eV, so beside a steep edge they take in its tail.", "The rest of the states lies in shells that aren't named, such as most elements' outer s, or in no orbital, as between the atoms. Most metals' empty p shells aren't projected on, so their neighbours' counts and shares take in part of that weight.", "The remaining notes are on the crystal's structure and ground state.", "r²SCAN can give a metal moments that are too large, or that the real one lacks, and can choose the wrong order.", "r²SCAN puts the magnetic metals Cr, Fe and Co too low in energy beside many of their compounds, so this crystal's energy above the hull may be too high."], "caution": "The crystal's structure or ground state is in some doubt; see the notes after the results.", "values": {"filled_shells": {"Co 3d": {"electrons_per_atom": 7.7, "centre_eV": -2.29, "lower_mark_eV": -5.6, "upper_mark_eV": -0.5}, "N 2p": {"electrons_per_atom": 4.2, "centre_eV": -7.26, "lower_mark_eV": -8.6, "upper_mark_eV": -4.2}}, "states_at_the_fermi_level_per_eV_per_atom": 0.3, "mean_states_per_eV_per_atom_in_ranges_from_the_fermi_level": {"−1.5 to 0 eV": 1.22, "−0.3 to 0 eV": 0.96, "0 to 0.3 eV": 0.44, "0 to 1.5 eV": 0.84}, "shares_at_the_fermi_level_percent": {"Co 3d": 86, "N 2p": 9, "the rest": 5}, "states_at_the_fermi_level_per_eV_per_atom_of_its_element": {"Co 3d": 0.39, "N 2p": 0.081}}, "structure": {"cell": {"a": 4.297, "b": 4.576, "c": 2.796}, "sites": [["Co", "4g", 0.2603, 0.3274, 0], ["N", "2a", 0, 0, 0]], "relaxed_in": "r²SCAN", "starting_structure": "a measured one from the Crystallography Open Database"}, "ground_state": {"method": "r²SCAN", "program": "our DFT code", "energy_above_hull_meV_per_atom": 197, "magnetic_order": "antiferromagnetic"}, "notes_on_the_results": {"notes": ["Within 1.5 eV of the Fermi level the density of states, per eV and atom and averaged over about 0.1 eV, is highest (1.52) at −0.70 eV. Within 1.5 eV of the Fermi level it is lowest (0.27) at +0.05 eV.", "The remaining notes are on the crystal's structure and ground state.", "In its magnetic order, a distortion shifts atoms by up to 0.01 Å, which is averaged out in the structure that is given."]}, "run_times": {"this_property": ["Our DFT code, r²SCAN single point with density of states (12 atoms, 9×9×9 k-mesh, 16×16×16 k-mesh for the density of states, spin-polarised): 62 s on 16 vCPUs (AMD EPYC)."]}}